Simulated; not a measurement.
{"formula": "Sc3RuIn", "space_group": "Fmmm", "property": "electric field gradients and quadrupole couplings", "method": {"name": "r²SCAN", "program": "dft", "known_error": "In our tests on 74 crystals, 83 quadrupole couplings of various elements lay typically 10% from the measured ones, and within 25% four times in five, though small ones can be far off."}, "notes": ["The gradients are for atoms at rest. Vzz is the tensor's principal value of largest size. A coupling is the size of eQVzz/h, for the isotope's tabulated quadrupole moment Q (Stone, IAEA, INDC(NDS)-0833, 2021). A site's number counts its element's sites in the structure's order.", "Spin–orbit coupling is left out, which can move the gradients at and beside In. In our tests it moved some heavy elements' by next to nothing, and Bi's in Bi₂Se₃ by over half."], "caution": "Some of these results are doubtful; see the notes after them.", "values": {"sites": {"Sc1": {"Vzz_1e21_V_per_m2": -3.05, "asymmetry": 0.81, "isotope": "45Sc", "quadrupole_coupling_size_MHz": 16.2, "highest_NQR_line_MHz": 3.23}, "Sc2": {"Vzz_1e21_V_per_m2": 3.46, "asymmetry": 0.54, "isotope": "45Sc", "quadrupole_coupling_size_MHz": 18.4, "highest_NQR_line_MHz": 3.82}, "Ru": {"Vzz_1e21_V_per_m2": -12.9, "asymmetry": 0.35, "isotope": "101Ru", "quadrupole_coupling_size_MHz": 143, "highest_NQR_line_MHz": 42.1}, "In": {"Vzz_1e21_V_per_m2": 2.05, "asymmetry": 0.75, "Vzz_axis": "along a (towards a neighbouring In)", "isotope": "115In", "quadrupole_coupling_size_MHz": 38.3, "highest_NQR_line_MHz": 6.09}}}, "structure": {"cell": {"a": 6.188, "b": 8.962, "c": 15.355}, "sites": [["Sc", "8i", 0, 0, 0.2019], ["Sc", "16m", 0, 0.194, 0.3871], ["Ru", "8f", 0.25, 0.25, 0.25], ["In", "8g", 0.2171, 0, 0]], "relaxed_in": "r²SCAN", "starting_structure": "a calculated one from the Alexandria database"}, "ground_state": {"method": "r²SCAN", "program": "dft", "energy_above_hull_meV_per_atom": 88, "magnetic_order": "none"}, "notes_on_the_results": {"notes": ["By Löwdin's projections, In's p orbital along the axis of Vzz holds 0.81 electrons, and the two across it 0.99 each on average. These counts move charge from anions to cations, so they compare only between sites with like neighbours, and to about 0.03 electron. In our tests an imbalance of under 0.2 electron followed the gradient poorly.", "At Sc1, Sc2 and Ru, a coarser mesh of k-points may change the gradient by up to a quarter, or by 0.04 × 10²¹ V/m² where it is small.", "Where the asymmetry is near 1, Vzz's sign and axis say little."]}, "run_times": {"this_property": ["r²SCAN single point with electric field gradients, 2 runs (10 atoms): 20 s (2,025 k-points) and 24 s (1,008 k-points) on 16 vCPUs.", "r²SCAN single point (10 atoms, 504 k-points): 26 s on 4 vCPUs (AMD EPYC).", "Together these used 13 vCPU-minutes."]}}